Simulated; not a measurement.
{"formula": "Cr3Pd12In", "space_group": "P4/mmm", "property": "altermagnetism and spin splitting", "method": {"name": "r²SCAN", "program": "dft", "known_error": "Its classing of a given order agreed with a second analysis for all 137 antiferromagnets in our tests, so it is as sure as the calculated order and structure."}, "notes": ["The remaining notes are on the crystal's structure and ground state.", "r²SCAN puts the magnetic metals Cr, Fe and Co too low in energy beside many of their compounds, so one that has been made can seem unstable, most of all where that element is among its competing phases.", "r²SCAN can give a metal moments that are too large, or that the real one lacks, and can choose the wrong order."], "structure": {"cell": {"a": 3.923, "c": 15.642}, "sites": [["Cr", "1a", 0, 0, 0], ["Cr", "2g", 0, 0, 0.2457], ["Pd", "1c", 0.5, 0.5, 0], ["Pd", "1d", 0.5, 0.5, 0.5], ["Pd", "2h", 0.5, 0.5, 0.2454], ["Pd", "4i", 0, 0.5, 0.1229], ["Pd", "4i", 0, 0.5, 0.3687], ["In", "1b", 0, 0, 0.5]], "relaxed_in": "r²SCAN", "starting_structure": "a calculated one from the Alexandria database"}, "values": {"is_altermagnet": false, "largest_spin_moment_within_a_sphere_μB": 3.45}, "ground_state": {"method": "r²SCAN", "program": "dft", "energy_above_hull_meV_per_atom": 9, "magnetic_order": "antiferromagnetic"}, "notes_on_the_results": {"notes": ["In the calculated order, spins are opposed in all of the Cr1–Cr2 pairs at 3.84 Å and in all of the Cr1–Cr1 pairs at 3.92 Å. An element's sites are numbered as they come in the structure. The real crystal's pattern can be another.", "It isn't an altermagnet, since a translation takes one spin's atoms to the other's, which makes the two spins' bands the same at every k-point. None of the orders that were searched is one."]}}